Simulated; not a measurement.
{"formula": "CrP3O9", "space_group": "P2_1/c", "property": "Bader charges", "method": {"name": "r²SCAN+U (U = 1 eV on Cr), with Bader's analysis of the density", "program": "our DFT code", "known_error": "In our tests on over 100 crystals, our DFT code's and VASP's mean charges of an element differed by 0.01 e in the median, and by about 0.3 e at most, in perchlorates, where our DFT code's match a calculation with all the electrons."}, "notes": ["Sites are numbered by element in the order of the structure's list, and are given only where an element's atoms differ by 0.05 e or more.", "A Bader charge is not an oxidation state: in a salt it's usually smaller, and in an alloy it also counts how the atoms share the space.", "Our own script averages the atoms' charges, and gives any maximum of the density on a bond between two like atoms of a non-metal or metalloid to those atoms.", "The remaining notes are on the crystal's structure and ground state.", "In our tests on oxides, the gap in r²SCAN with a U missed measured ones by 0.5 eV on average, and was about as often too wide as too narrow.", "r²SCAN+U can choose the wrong magnetic order, or give one to a crystal that really has none."], "caution": "The crystal's structure or ground state is in some doubt; see the notes after the results.", "structure": {"cell": {"a": 6.249, "b": 15.288, "c": 8.342, "beta": 105.94}, "sites": [["Cr", "4e", 0.1181, 0.1371, 0.376], ["P", "4e", 0.1498, 0.0444, 0.7208], ["P", "4e", 0.2067, 0.1609, 0.0161], ["P", "4e", 0.4126, 0.6127, 0.208], ["O", "4e", 0.0531, 0.0111, 0.3397], ["O", "4e", 0.0666, 0.1533, 0.1339], ["O", "4e", 0.1621, 0.0744, 0.9051], ["O", "4e", 0.1729, 0.1221, 0.6193], ["O", "4e", 0.183, 0.2377, 0.9047], ["O", "4e", 0.1976, 0.6595, 0.1442], ["O", "4e", 0.3698, 0.5138, 0.2536], ["O", "4e", 0.4339, 0.1124, 0.4002], ["O", "4e", 0.4648, 0.1518, 0.113]], "relaxed_in": "r²SCAN+U (U = 1 eV on Cr)", "starting_structure": "a measured one from the Crystallography Open Database"}, "values": {"mean_charges_e": {"Cr": 2.04, "P": 3.89, "O": -1.52}, "charges_of_unlike_sites_e": {"O1": -1.5, "O2": -1.49, "O3": -1.6, "O4": -1.48, "O5": -1.49, "O6": -1.49, "O7": -1.6, "O8": -1.49, "O9": -1.59}, "mean_basin_volumes_Å3": {"Cr": 7.5, "P": 2.9, "O": 16.3}}, "ground_state": {"method": "r²SCAN+U", "program": "our DFT code", "energy_above_hull_meV_per_atom": 0, "magnetic_order": "antiferromagnetic", "kind_of_order_is_decided_in_this_method": false}, "notes_on_the_results": {"notes": ["The basins leave out 15% of the cell, where the density is under 0.001 electrons per bohr³.", "The remaining notes are on the crystal's structure and ground state.", "The magnetic order is undecided, since the lowest states are too close to rank with confidence.", "The gap depends on the order: in r²SCAN+U and on the same k-points, another state, with a net moment of 3.0 μB per formula unit, has a gap that is 0.07 eV narrower."]}, "run_times": {"this_property": ["Our DFT code, r²SCAN+U single point with Bader charges (52 atoms, 60 k-points, spin-polarised): 84 s on 16 vCPUs (AMD EPYC)."]}}